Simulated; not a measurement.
{"formula": "CoNi14Rh", "space_group": "Amm2", "property": "magnetic ground state among collinear orders", "method": {"name": "r²SCAN", "program": "dft", "known_error": "On metals of V to Ni other than oxides and halides in our tests, it told rightly whether a magnet has a net moment or is an antiferromagnet in 82 of 96, made strong magnets' net moments 14% too large on average, and gave moments to 13 of 22 that have no magnetic order. Its competing phases and elements may have used any of our builds. Put on one zero, their energies agreed within 0.13 meV per atom in nine of ten, but about one magnetic run in fifty ended in another state."}, "notes": ["The moments are spins alone, and a site's is that within a sphere whose radius is about 0.4 of its atom's shortest bond.", "A label such as Ni1 counts that element's sites, in the structure's order.", "Moments that are too large can reverse the polarisation's sign, as they do in iron.", "r²SCAN puts the magnetic metals Cr, Fe and Co too low in energy beside many of their compounds, so one that has been made can seem unstable, most of all where that element is among its competing phases.", "In our tests r²SCAN made most magnetic metals' net moments too large, a few by over half. A weak moment can be several times too large, and even a large one may not be real."], "caution": "Some of these results are doubtful; see the notes after them.", "structure": {"cell": {"a": 8.115, "b": 4.954, "c": 8.614}, "sites": [["Co", "2a", 0, 0, 0], ["Ni", "2b", 0.5, 0, 0.1678], ["Ni", "2b", 0.5, 0, 0.6688], ["Ni", "4c", 0.249, 0, 0.8343], ["Ni", "4c", 0.2539, 0, 0.3326], ["Ni", "4d", 0, 0.2488, 0.2481], ["Ni", "4e", 0.5, 0.2495, 0.9175], ["Ni", "8f", 0.2529, 0.247, 0.0843], ["Rh", "2a", 0, 0, 0.4983]], "relaxed_in": "r²SCAN", "starting_structure": "a calculated one from the Alexandria database"}, "values": {"magnetic_order": "ferromagnetic", "kind_of_order_is_decided_in_this_method": true, "net_moment_μB_per_formula_unit": 13.1, "magnetisation_T": 0.88, "site_moments_μB": {"Co": 2.06, "Ni1": 0.75, "Ni2": 0.77, "Ni3": 0.86, "Ni4": 0.82, "Ni5": 0.8, "Ni6": 0.82, "Ni7": 0.82, "Rh": 0.78}, "spin_polarisation_at_fermi_level_percent": -75, "list_of_orders": [{"order": "parallel spins", "energy_meV_per_magnetic_atom": 0}, {"order": "spins opposed in none of the Ni1–Ni4 pairs at 2.45 Å, none of the Ni4–Ni6 pairs at 2.46 Å, all of the Co–Ni5 pairs at 2.47 Å and none of the Ni6–Ni7 pairs at 2.47 Å (0.3 μB on Rh)", "energy_meV_per_magnetic_atom": 54}, {"order": "Co opposed to Ni (spins opposed in none of the Ni1–Ni4 pairs at 2.45 Å, none of the Ni4–Ni6 pairs at 2.46 Å, all of the Co–Ni5 pairs at 2.47 Å and none of the Ni6–Ni7 pairs at 2.47 Å) (1.3 μB on Co and 0.4 μB on Rh)", "energy_meV_per_magnetic_atom": 54}]}, "ground_state": {"method": "r²SCAN", "program": "dft", "energy_above_hull_meV_per_atom": 23}, "notes_on_the_results": {"notes": ["By their coarse meshes of k-points, the list's energies can be several meV off.", "The polarisation is averaged over about 0.1 eV, and is negative since it favours the minority spin.", "This is the lowest state found from 57 collinear starts. The list's distances and energies, per Co or Ni atom, are from rougher runs with fewer k-points, on the structure relaxed from parallel spins. With the two compared states relaxed and with the full k-points, the best other state lies 52 meV per Co or Ni atom higher. The list leaves out further states, from +70 up.", "The ground state leaves out spin–orbit coupling, which is strong on Rh, and can change or remove the moments, and with them the order and any gap."]}}